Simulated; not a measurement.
{"formula": "Ag4Au5Sn", "space_group": "P4/mmm", "property": "plasma frequency and Fermi velocity", "method": {"name": "r²SCAN", "program": "The DFT code and BoltzTraP2 26.3.1", "known_error": "In our tests on 28 metals, its plasma frequencies missed the measured ones by 13% in the median and were mostly too high, most of all in the magnets Fe and FeSn, at 1.7 and 2.6 times the measured."}, "notes": ["BoltzTraP2 interpolated the bands from 300 irreducible k-points. The sums over the Fermi surface are at 300 K, without spin–orbit coupling. The plasma frequency is Drude's, unscreened. All electrons are taken to have one mean free path λ, which isn't calculated. Correlations that make electrons heavier are left out."], "structure": {"cell": {"a": 3.552, "c": 14.538}, "sites": [["Ag", "2g", 0, 0, 0.098], ["Ag", "2g", 0, 0, 0.2934], ["Au", "1c", 0.5, 0.5, 0], ["Au", "2h", 0.5, 0.5, 0.195], ["Au", "2h", 0.5, 0.5, 0.3922], ["Sn", "1b", 0, 0, 0.5]], "relaxed_in": "r²SCAN", "starting_structure": "a calculated one from the Alexandria database"}, "values": {"plasma_frequency_eV": 6.77, "rms_fermi_velocity_1e5_m_per_s": 11.0, "resistivity_times_mean_free_path_1e-16_ohm_m2": 12.3, "lowest_plasma_frequency_eV": 6.56, "highest_plasma_frequency_eV": 7.17, "resistivity_times_mean_free_path_along_best_axis_1e-16_ohm_m2": 11.5, "resistivity_times_mean_free_path_along_worst_axis_1e-16_ohm_m2": 12.7}, "ground_state": {"method": "r²SCAN", "program": "dft", "energy_above_hull_meV_per_atom": 58, "magnetic_order": "none"}, "notes_on_the_results": {"notes": ["The plasma frequency is 6.56 eV in the ab plane and 7.17 along c, with a root mean square of 6.77. On their own k-mesh, these sums have 0.27 states per eV and atom at the Fermi level.", "The resistivity times λ is 12.7 × 10⁻¹⁶ Ω m² in the ab plane and 11.5 along c, with a harmonic mean of 12.3."]}, "run_times": {"this_property": ["r²SCAN single point with band energies (10 atoms, 256 k-points, bands at 56 k-points): 22 s on 4 vCPUs (AMD EPYC).", "r²SCAN single point with band energies, 4 runs (10 atoms, 256 k-points): from 11 s (bands at 128 k-points) to 24 s (bands at 320 k-points) on 16 vCPUs (AMD EPYC), summing to 72 s.", "BoltzTraP2, band interpolation and Boltzmann transport, 3 runs (10 atoms, 6 bands): from 13 s (56 irreducible k-points) to 16 s (128 irreducible k-points) on 4 vCPUs (Intel Xeon), summing to 43 s.", "Together these used 24 vCPU-minutes."]}}